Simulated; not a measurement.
{"formula": "CdZnSe2", "space_group": "P3m1", "property": "shifts of the vibrations at Γ with pressure", "method": {"name": "harmonic modes at Γ, from force constants by displacements in r²SCAN+rVV10, in cells with 2% less and more volume, with the shape and atoms relaxed", "program": "The DFT code, with our own scripts for the modes and their slopes", "known_error": "In our tests on 14 insulators without moments, half of 62 measured slopes, all under 10 cm⁻¹ per GPa, were met within 0.4, and nine in ten within 1.1."}, "notes": ["A Grüneisen parameter is −d ln ν/d ln V, and a slope is that times the frequency over the bulk modulus, both at zero pressure and 0 K.", "Under 50 cm⁻¹ neither a Grüneisen parameter nor a slope counts as a value, since a small error in the forces can change them much.", "In our tests, two codes' Grüneisen parameters differed by up to 0.15 for lines above 170 cm⁻¹, and mostly by up to 0.4 for those from 90 to 150, and none under 90 was compared. For a line near 90 cm⁻¹ that pressure softens fast, they were −5.9 and −4.4.", "Polar modes are taken at their transverse frequencies.", "The remaining notes are on the crystal's structure and ground state.", "The gap in r²SCAN+rVV10 is typically 20 to 30% too narrow, by our tests."], "structure": {"cell": {"a": 4.13, "c": 6.857}, "sites": [["Cd", "1a", 0, 0, 0], ["Zn", "1b", "1/3", "2/3", 0.492], ["Se", "1a", 0, 0, 0.3836], ["Se", "1b", "1/3", "2/3", 0.8476]], "relaxed_in": "r²SCAN+rVV10", "starting_structure": "a calculated one from the Open Quantum Materials Database"}, "values": {"highest_mode_slope_cm-1_per_GPa": 5.9, "highest_mode_gruneisen_parameter": 1.62, "least_gruneisen_parameter_of_modes_from_50_cm-1": 1.0, "modes": [{"frequency_cm-1": 40, "symmetry": "E", "allowed_in": "Raman and infrared", "gruneisen_parameter": null, "slope_cm-1_per_GPa": null, "kinetic_energy_and_motion": "Se 42%, Cd 29%, Zn 29%"}, {"frequency_cm-1": 151, "symmetry": "A1", "allowed_in": "Raman and infrared", "gruneisen_parameter": 1.0, "slope_cm-1_per_GPa": 2.5, "kinetic_energy_and_motion": "Cd 46%, Zn 31%, Se 23%"}, {"frequency_cm-1": 182, "symmetry": "E", "allowed_in": "Raman and infrared", "gruneisen_parameter": 1.35, "slope_cm-1_per_GPa": 4.2, "kinetic_energy_and_motion": "Se 59%, Cd 34%; stretches Cd–Se"}, {"frequency_cm-1": 183, "symmetry": "E", "allowed_in": "Raman and infrared", "gruneisen_parameter": 2.3, "slope_cm-1_per_GPa": 7.2, "kinetic_energy_and_motion": "Se 52%, Zn 45%; stretches Zn–Se"}, {"frequency_cm-1": 186, "symmetry": "A1", "allowed_in": "Raman and infrared", "gruneisen_parameter": 1.63, "slope_cm-1_per_GPa": 5.2, "kinetic_energy_and_motion": "Se 67%, Cd 20%; stretches Cd–Se"}, {"frequency_cm-1": 213, "symmetry": "A1", "allowed_in": "Raman and infrared", "gruneisen_parameter": 1.62, "slope_cm-1_per_GPa": 5.9, "kinetic_energy_and_motion": "Se 63%, Zn 37%; stretches Zn–Se"}], "bulk_modulus_GPa": 58, "percent_change_of_axes_for_1_percent_of_volume": {"a": 0.37, "c": 0.25}}, "ground_state": {"method": "r²SCAN+rVV10", "program": "dft", "energy_above_hull_meV_per_atom": 29, "magnetic_order": "none"}, "notes_on_the_results": {"notes": ["A separate calculation of its harmonic spectrum, by frozen waves, found no imaginary mode at its own wavevectors.", "The remaining notes are on the crystal's structure and ground state.", "Another structure of this formula, one built by analogy in space group I-42d, lies 25 meV per atom below the crystal."]}, "run_times": {"this_property": ["r²SCAN+rVV10 relaxation in a fixed cell, 5 runs (4 atoms, 450 k-points): from 13 s (2 steps) to 17 s (3 steps) on 4 vCPUs (AMD EPYC), summing to 75 s.", "r²SCAN+rVV10 finite-difference Γ-point phonons with their ground state, 4 runs (4 atoms): from 21 s (288 k-points) to 57 s (1,029 k-points) on 16 vCPUs (AMD EPYC), summing to 3.0 min.", "Together these used 54 vCPU-minutes."]}}